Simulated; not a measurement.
{"reaction": "ZnMe(OSiH3) → Zn(OSiH3) + Me", "what": "Loss of Me from methyl(siloxo)zinc as a radical, in the gas", "ligands": {"Me": "methyl", "OSiH3": "siloxo"}, "about": "Each species is calculated as one uncharged molecule in vacuum, in its lowest form found, whatever its form in a real solid, liquid or vapour. Molecules are chosen to fill series, and some have never been made.", "series": ["Loss of Me from ZnMeZ as a radical, in the gas"], "method": {"program": "The DFT code, in Gaussian basis sets, with all electrons and scalar relativity (X2C).", "structures": "Shapes, conformers and spins were searched with the learned potential OrbMol-v2. The lowest few of each spin were then relaxed in PBE0-D3(BJ), which also gave the harmonic vibrations. That used x2c-TZVPPall on C and H, and the energies' basis on other atoms.", "energies": "Single points on those structures, each with a search for lower electronic states, in x2c-TZVPPall (quadruple zeta from K on) with added diffuse functions, and with no counterpoise correction. Open shells are unrestricted, and so is a singlet where that lowers it. Each species has the spin that is lowest in ωB97M-V, which is the main method. ωB97M(2) is a double hybrid.", "CCSD(T)": "On restricted Hartree–Fock orbitals, in x2c-TZVPPall, plus MP2's change on going to x2c-QZVPPall with added diffuse functions. Hf to Hg instead have cc-pwCVTZ-PP and cc-pwCVQZ-PP, with core potentials. The valence is correlated, with any shells just under it, and the rest is frozen. It isn't extrapolated to a complete basis.", "thermal_terms": "An ideal gas at 1 bar, of rigid rotors with PBE0-D3(BJ)'s unscaled harmonic vibrations. The entropy of modes under about 100 cm⁻¹ is damped by Grimme's formula. Only one conformer counts, so entropies and free energies of floppy molecules are rough. All the methods share these terms, and the spin–orbit shift.", "charges_and_bond_orders": "Intrinsic charges and spin populations come from the DFT code's own form of intrinsic atomic orbitals, and bond orders are Wiberg–Mayer indices in similar orbitals.", "spin_orbit_coupling": "Only degenerate radicals' first-order lowering is counted, from their PBE0 orbitals, or for a free atom from the DFT code's built-in PBE atom."}, "check_against_measurements": "Bonds like this one missed the check: ωB97M-V puts the first bonds of ZnEt2, CdMe2 and HgMe2 15 to 26% over their measured values, and CCSD(T) is high too. On 36 measured main-group bond enthalpies (nearly all to H, halogens or alkyls, and none of them to Ga or In), ωB97M-V is off by a mean of 10 kJ/mol (3.1%), and passes the marks that were set beforehand.", "check_of_the_search": "Of 139 random reactions that were searched again, with 2.5 times the effort and other random starts, 0 of 263 species and 2 of 32 saddles came out over 4 kJ/mol lower. The largest fall in a barrier was 41 kJ/mol (13%). The reaction enthalpies moved by a mean of 0.1 kJ/mol (0.04%). That leaves out 1 whose repeat hadn't ended.", "products_less_reactants": {"enthalpy_at_298_K_kJ_per_mol": {"ωB97M-V": 323.9, "PBE0-D3(BJ)": 311.3, "r²SCAN-D4": 301.6, "ωB97M(2)": 324.8, "CCSD(T)": 330.2}, "agreement": "The 5 values agree on its sign. They span 29 kJ/mol, or 9% of ωB97M-V's.", "its_parts_kJ_per_mol": {"ωB97M-V electronic energy": 337.2, "spin–orbit shift": 0.0, "PBE0-D3(BJ) zero-point energy": -16.8, "heating to 298 K": 3.5}, "PBE0-D3(BJ)_entropy_at_298_K_J_per_mol_K": 141, "ωB97M-V_Gibbs_energy_at_1_bar_kJ_per_mol": {"298 K": 282, "500 K": 251, "700 K": 221}, "D3(BJ)_dispersion's_part_of_PBE0's_value_kJ_per_mol": 3.8}, "the_broken_bond_in_PBE0-D3(BJ)": {"ligand": "Me", "distances_Å": {"Zn–C": 1.9}, "bond_order": 0.7, "relaxed_force_constant_N_per_m": 249, "ligand's_intrinsic_charge_e": -0.51, "ligand's_Bader_charge_e": -0.32, "electronic_energy_to_part_the_unrelaxed_fragments_kJ_per_mol": 360, "their_relaxation_afterwards_kJ_per_mol": {"the rest": -1, "the ligand": -34}}, "ceilings_on_the_rate": {"method": "A rough ceiling, as no path was searched: the equilibrium constant, times the rate at which the two products would rejoin if every collision of hard spheres 5 Å across did so, and at most kT/h. A barrier to rejoining, a change of spin or the need to line up makes the real rate lower, perhaps by powers of ten. It's the forward rate alone, in the high-pressure limit, so a small molecule at a reactor's pressure can be far slower, and a surface far faster. The rates aren't checked against measurements, and an error of 10 kJ/mol changes one 8-fold at 300 °C. The methods share their entropies, whose error can be tenfold too, and isn't in the spread.", "200 °C": {"log10_of_the_rate_per_s": {"ωB97M-V": -18.2, "PBE0-D3(BJ)": -16.8, "r²SCAN-D4": -15.7, "ωB97M(2)": -18.3, "CCSD(T)": -18.9}, "spread_across_methods_in_powers_of_ten": 3.2, "in_ωB97M-V": {"set_by": "the products' parting", "ΔH_kJ_per_mol": 324, "log10_of_the_prefactor_of_exp(−ΔH/RT)_per_s": 17.5}}, "300 °C": {"log10_of_the_rate_per_s": {"ωB97M-V": -11.9, "PBE0-D3(BJ)": -10.8, "r²SCAN-D4": -9.9, "ωB97M(2)": -12.0, "CCSD(T)": -12.5}, "spread_across_methods_in_powers_of_ten": 2.6, "in_ωB97M-V": {"set_by": "the products' parting", "ΔH_kJ_per_mol": 323, "log10_of_the_prefactor_of_exp(−ΔH/RT)_per_s": 17.5}}, "400 °C": {"log10_of_the_rate_per_s": {"ωB97M-V": -7.5, "PBE0-D3(BJ)": -6.6, "r²SCAN-D4": -5.8, "ωB97M(2)": -7.6, "CCSD(T)": -8.0}, "spread_across_methods_in_powers_of_ten": 2.2, "in_ωB97M-V": {"set_by": "the products' parting", "ΔH_kJ_per_mol": 322, "log10_of_the_prefactor_of_exp(−ΔH/RT)_per_s": 17.5}}}, "species": [{"species": "ZnMe(OSiH3)", "name": "methyl(siloxo)zinc", "formula": "CH6OSiZn", "spin": "singlet", "starts_relaxed": {"by the learned potential": 24, "by DFT, until clearly higher": 1}, "in_PBE0-D3(BJ)": {"bonds_to_the_centre": [{"ligand": "Me", "count": 1, "distances_Å": {"Zn–C": 1.9}, "bond_order": 0.7, "relaxed_force_constant_N_per_m": 249, "ligand's_intrinsic_charge_e": -0.51}, {"ligand": "OSiH3", "count": 1, "distances_Å": {"Zn–O": 1.759}, "bond_order": 0.35, "relaxed_force_constant_N_per_m": 349, "ligand's_intrinsic_charge_e": -0.79}], "angles_degrees": {"C–Zn–O": [178]}, "centre's_charge_e": {"intrinsic": 1.29, "Bader": 1.01}, "dipole_moment_D": 2.42, "highest_filled_level_eV": -8.08, "orbital_gap_eV": 7.33, "zero_point_energy_kJ_per_mol": 169.6, "entropy_at_298_K_J_per_mol_K": 369, "strongest_harmonic_infrared_bands_[cm⁻¹,km/mol]": [[956, 141], [991, 304], [1058, 450], [2171, 188], [2204, 148]], "atoms_Å": "Zn 0.000 0.000 0.000; C 1.550 0.712 0.838; H 1.622 1.785 0.657; H 1.513 0.546 1.916; H 2.449 0.235 0.446; Si -2.363 -1.890 -1.107; O -1.449 -0.590 -0.804; H -1.591 -2.959 -1.805; H -3.511 -1.508 -1.973; H -2.908 -2.487 0.147"}}, {"species": "Zn(OSiH3)", "name": "(siloxo)zinc", "formula": "H3OSiZn", "spin": "doublet", "⟨S²⟩_in_ωB97M-V": 0.752, "starts_relaxed": {"by the learned potential": 24, "by DFT, until clearly higher": 4}, "in_PBE0-D3(BJ)": {"bonds_to_the_centre": [{"ligand": "OSiH3", "count": 1, "distances_Å": {"Zn–O": 1.799}, "bond_order": 0.41, "relaxed_force_constant_N_per_m": 274, "ligand's_intrinsic_charge_e": -0.83}], "centre's_charge_e": {"intrinsic": 0.83, "Bader": 0.67}, "centre's_intrinsic_spin_population": 0.82, "dipole_moment_D": 2.53, "highest_filled_level_eV": -6.67, "orbital_gap_eV": 3.2, "zero_point_energy_kJ_per_mol": 74.6, "entropy_at_298_K_J_per_mol_K": 316, "strongest_harmonic_infrared_bands_[cm⁻¹,km/mol]": [[954, 131], [986, 325], [1002, 342], [2175, 309], [2203, 136]], "atoms_Å": "Zn 0.000 0.000 0.000; Si -1.433 0.273 -2.859; O -0.674 0.733 -1.499; H -0.611 -0.677 -3.664; H -2.731 -0.405 -2.572; H -1.711 1.471 -3.697"}}, {"species": "Me", "name": "methyl radical", "formula": "CH3", "smiles": "[CH3]", "spin": "doublet", "⟨S²⟩_in_ωB97M-V": 0.753}], "run_times": ["search over shapes, conformers and spins, with the learned potential OrbMol-v2, 3 runs (4 to 10 atoms): 14 to 36 s each on 4 vCPUs (AMD EPYC).", "PBE0-D3(BJ) relaxations and vibrations, in the DFT code, 3 runs (4 to 10 atoms): 14 to 217 s each on 4 vCPUs (AMD EPYC, Intel Xeon).", "single points in four functionals, with PBE0's charges and bond orders, in the DFT code, 3 runs (4 to 10 atoms): 15 to 87 s each on 4 vCPUs (AMD EPYC).", "CCSD(T) in a triple-zeta basis, and MP2 in a quadruple-zeta one, in the DFT code, 2 runs (6 to 10 atoms): 57 to 68 s each on 8 vCPUs (AMD EPYC).", "CCSD(T) in a triple-zeta basis, and MP2 in a quadruple-zeta one, in the DFT code (4 atoms): 4 s on 4 vCPUs (AMD EPYC).", "PBE0-D3(BJ) single points of the two unrelaxed fragments, in the DFT code (6 atoms): 7 s on 4 vCPUs (AMD EPYC)."]}